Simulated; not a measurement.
{"formula": "Ra4LaMn3O12", "space_group": "R-3m", "property": "magnetic ground state among collinear orders", "method": {"name": "r²SCAN+U (U = 1.7 eV on Mn)", "program": "dft", "known_error": "On oxides and halides with a U in our tests, it told rightly whether a magnet has a net moment or is an antiferromagnet in 158 of 184, missed measured ordered moments by 0.3 μB on average, and gave an order to 10 of 11 that really have none."}, "notes": ["The moments are spins alone, and a site's is that within a sphere whose radius is about 0.4 of its atom's shortest bond.", "A label such as Mn1 counts that element's sites, in the structure's order.", "The values with spin–orbit coupling rest on a further run, with no atom moved and the spins started along c. All the others leave it out.", "The polarisation is averaged over about 0.1 eV.", "Moments that are too large can reverse the polarisation's sign, as they do in iron.", "Nearly all the compounds of Ra from which the hull is built are copies of like elements' compounds, so a missing competing phase is likelier than usual."], "caution": "Some of these results are doubtful; see the notes after them.", "values": {"magnetic_order": "ferromagnetic", "kind_of_order_is_decided_in_this_method": false, "net_moment_μB_per_formula_unit": 8.01, "magnetisation_T": 0.31, "site_moments_μB": {"Mn1": 2.5, "Mn2": 2.46, "O1": -0.07, "O2": -0.04}, "spin_polarisation_at_fermi_level_percent": 94, "with_spin_orbit": {"sizes_of_spin_moments_μB": {"Mn": 2.47}, "net_spin_moment_μB_per_formula_unit": 8.01}, "without_it_on_the_same_k_points": {"sizes_of_spin_moments_μB": {"Mn": 2.47}, "net_spin_moment_μB_per_formula_unit": 8.0}, "list_of_orders": [{"order": "parallel spins", "energy_meV_per_magnetic_atom": 0}, {"order": "spins opposed in none of the Mn1–Mn2 pairs at 2.56 Å and all of the Mn2–Mn2 pairs at 5.82 Å", "energy_meV_per_magnetic_atom": 2.1}, {"order": "spins opposed in none of the Mn1–Mn2 pairs at 2.56 Å and 2/3 of the Mn2–Mn2 pairs at 5.82 Å", "energy_meV_per_magnetic_atom": 9.4}, {"order": "spins opposed in all of the Mn1–Mn2 pairs at 2.56 Å and none of the Mn2–Mn2 pairs at 5.82 Å", "energy_meV_per_magnetic_atom": 12.7}]}, "structure": {"cell": {"a": 5.956, "c": 29.429}, "sites": [["Ra", "6c", 0, 0, 0.1312], ["Ra", "6c", 0, 0, 0.2811], ["La", "3a", 0, 0, 0], ["Mn", "3b", 0, 0, 0.5], ["Mn", "6c", 0, 0, 0.4131], ["O", "18h", 0.1423, 0.8577, 0.4591], ["O", "18h", 0.1514, 0.8486, 0.6192]], "relaxed_in": "r²SCAN+U (U = 1.7 eV on Mn)", "starting_structure": "a guess, made by putting other elements into another crystal's structure, with its cell estimated from like compounds, by learned potentials and a fit to DFT's volumes"}, "ground_state": {"method": "r²SCAN+U", "program": "dft", "energy_above_hull_meV_per_atom": 24}, "notes_on_the_results": {"notes": ["By their coarse meshes of k-points, the list's energies can be several meV off.", "The magnetic order is undecided, since the lowest states are too close to rank with confidence. One of them has opposed spins and no net moment, and the values are for another.", "This is the lowest state found from 22 collinear starts. The list's distances and energies, per Mn, are from rougher runs with fewer k-points, on the structure relaxed from parallel spins. With the full k-points, and relaxed only where that promised a gain, the best other state lies 2.1 meV per Mn higher. The list leaves out further states, from +11.0 up.", "The electrons with a U may settle in several states, and this is the lowest that a search found in this cell.", "The ground state's Fermi level lies about 0.1 eV below a gap of about 2.7 eV, with 1 hole between them for every 20 atoms. A functional without exact exchange, or a high symmetry, can spread out a carrier that the real crystal traps. The minority spin has a gap of 2.88 eV, with the Fermi level within 0.05 eV of its lower edge.", "The crystal comes out as a metal with its U, which suits insulators: a U favours moments, and an order of charges or orbitals that would open a gap can be missed."]}}